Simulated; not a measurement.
{"fragment": "H2", "formula": "H2", "covered_by": "Me-amd*, 4 in the cell, or 2.5 a nm²", "abbreviations": {"Me-amd": "N,N'-dimethylacetamidinate, C4H9N2"}, "face": "Ir(111)", "about": "Part of a network of reactions for the thermal atomic layer deposition of Ir on itself. The slab was cut from the crystal at rev-vdW-DF2's lattice (a = 3.859 Å), and is 11.1 Å thick, with its lowest 67% of atoms held. In rev-vdW-DF2's tests of this slab with Cl, CO and an adatom, a finer k-mesh than the energies' moved an energy of adsorption by up to 0.02 eV (1.0%), a wider cell (where the site was the same) by 0.05 eV (2.3%), and more held layers by 0.06 eV (2.9%), where the percentages are of those energies' mean size.", "method": "Plane-wave PAW DFT in our DFT code. rev-vdW-DF2 made the structures and vibrations, from starts that learned potentials proposed, and r²SCAN+rVV10, optB88-vdW and RPBE are single points on those structures. optB88-vdW is close kin to rev-vdW-DF2, so their agreement shows little. RPBE has no dispersion, so it binds large fragments too weakly, to the slab and to each other. A star marks what is adsorbed. Energies are electronic, with no zero-point energy unless they say so. PET-MAD ran with D3 dispersion. The slab is Ir150, with its lowest 100 atoms held, in a cell of 1.61 nm² by 30 Å, with a dipole correction. Its k-mesh is 2×2 shifted for structures and 3×3 shifted for energies, which are extrapolated from a Gaussian smearing of 0.2 eV. Each energy had a search for lower electronic states. rev-vdW-DF2's also tested for a magnet, and the other methods have spin only where it found one. In a bond or a structure the slab's atoms are marked (s) and the layer's (l), and z is from the slab's highest atom under the layer alone. Atoms count as bonded within 1.22 times the sum of their covalent radii plus 0.1 Å, and hollows of different stacking aren't told apart. Wavenumbers are with the slab held still, so by the reduced mass the stretch of a bond to one of its atoms is too low, by up to about half where that atom is much the lighter. The layer is held still too, so the stretch of a heavy atom's bond to one of its light atoms can be several times too low. The layer's copies are spectators, and whatever the equation names is added to them. Every structure has that same count, which stay whole on the slab but are arranged anew, and its energy is taken against the layer alone, as its own search arranged it, which needn't be the lowest way. What is added can squeeze the spectators into the rest of a small cell, which can cost more than on a wide face at this coverage. Only a metal atom that is added, bare or in a complex, may bond to spectators, and not if one of its ligands is their like. Any other bond to one counts as another species, and so as another step. Whether such a layer would form, or last at a process's temperature, isn't tested here.", "the_layer_alone_in_rev-vdW-DF2": {"copies_by_their_bonds": {"N to 1 Ir (×2)": 4}}, "known_errors": ["Against 9 binding energies of H, O and small molecules on Ru, Rh and Ir, derived from measurements, the mean absolute error was 0.33 eV (29% of the mean size) in rev-vdW-DF2, 0.49 (43%) in r²SCAN+rVV10, 0.33 (29%) in optB88-vdW and 0.29 (25%) in RPBE. In rev-vdW-DF2, all of them were too strong. RPBE's error is mostly that of NH₃ and two alkanes, which it binds too weakly or not at all. In rev-vdW-DF2, 7 differences between them of over 0.2 eV (0.61 on average) were 25% off, and 100% had the right sign. So rev-vdW-DF2 missed our pass mark (0.2 eV and 25%, with differences under 50% off and 85% right in sign). Trends between faces are barely tested. No measured case had a halogen, a precursor or a large ligand, or was on Mo or a compound.", "That check is of clean faces. Among spectators only two values were checked, water's binding among O on Ru and CO's barrier to burning among O on Rh (with 0.44 of a layer, against the measured 0.5), and the mean absolute error was 0.18 eV (20% of the mean size) in rev-vdW-DF2, 0.33 (37%) in r²SCAN+rVV10, 0.18 (21%) in optB88-vdW and 0.27 (30%) in RPBE. These are too few for a pass.", "A lower arrangement may exist. A fragment that is no step's reactant has seldom had such a start.", "Of 161 random states and tops on covered faces, a search twice as long from another seed found one lower by over 0.1 eV for 29 (18%), by 1.12 eV at most, and only a higher one for 25. It found one for 1 of the 2 that had none.", "In 14 random cases with no spin in the narrower cells, VASP's r²SCAN+rVV10 gave the saddles' heights over their two ends within 0.008 eV of this program's on average (1.0% of their mean size), and 0.04 eV at worst."], "search": "The learned potential PET-MAD relaxed 56 starts, and then 32 changes to the lowest. The starts brought the free molecule down onto the layer or into a hole in it, or took its poses from the clean face, so a lower form may lie behind a barrier. Some were set aside, as it broke up (2 starts). Another learned potential relaxed the lowest again. DFT relaxed 4 of the proposed structures.", "reaction": "H2(g) → H2*", "its_energy_eV": {"covered": {"rev-vdW-DF2": -0.1, "r²SCAN+rVV10": -0.1, "optB88-vdW": -0.13, "RPBE": 0.05, "range": "0.18 eV, of values near zero (0.03 eV without RPBE)", "signs": "differ, but only by RPBE's"}, "clean": {"rev-vdW-DF2": -0.05, "r²SCAN+rVV10": -0.06, "optB88-vdW": -0.06, "RPBE": 0.02}}, "rise_from_the_clean_face_eV": {"rev-vdW-DF2": -0.06, "r²SCAN+rVV10": -0.04, "optB88-vdW": -0.07, "RPBE": 0.02, "range": "0.09 eV, of values near zero (0.03 eV without RPBE)", "signs": "too near zero to tell"}, "in_rev-vdW-DF2": {"bonded": "it lies clear of the slab", "bonded_on_the_clean_face": "no bond to the slab", "bonds_to_the_slab_Å": "none, and the nearest contact is 3.64 Å", "own_bonds_Å": {"H1–H2": 0.76}, "bader_charge_e": -0.01, "bader_charges_e": {"H1": 0.03, "H2": -0.04}, "work_function_eV": {"the_layer_alone": 3.1, "with_it": 3.11}, "wavenumbers_cm-1": "104 174 195 280 297 4218", "to_the_nearest_spectators_Å": ["H1–H(l) 2.54", "H1–H(l) 2.56", "H2–H(l) 2.74"], "structure_Å": "H1 0.00 0.00 3.20; H2 0.03 -0.07 3.95; H(l) 1.69 -1.65 2.27; H(l) -2.54 -0.35 3.13; H(l) 1.82 2.00 3.82"}, "notes": ["Some of the clean face's values are from a cell of another width."], "run_times": ["a search for a fragment's layers with the learned potential PET-MAD (270 atoms): 10,262 s on 16 vCPUs (AMD EPYC).", "anneals by molecular dynamics, and relaxations with a learned potential, and not DFT (210 atoms): 48 s on one shared H100.", "relaxations with a learned potential, and not DFT, 2 runs (210 to 212 atoms): 1 s each on one shared H100.", "rev-vdW-DF2 relaxation of a slab in our DFT code, 8 runs (210 to 212 atoms): 325 to 1,181 s each on 16 vCPUs (AMD EPYC, Intel Xeon).", "rev-vdW-DF2 single point on a slab in our DFT code, with a search for lower electronic states, 2 runs (210 to 212 atoms): 1,085 to 1,086 s each on 32 vCPUs (AMD EPYC, Intel Xeon).", "a search for a fragment's poses with the learned potential PET-MAD (152 atoms): 260 s on 16 vCPUs (AMD EPYC).", "a search for a fragment's poses among spectators with the learned potential PET-MAD (212 atoms): 1,315 s on 16 vCPUs (Intel Xeon).", "r²SCAN+rVV10 single point on a slab in our DFT code, with a search for lower electronic states, 2 runs (210 to 212 atoms): 376 to 612 s each on 32 vCPUs (AMD EPYC, Intel Xeon).", "optB88-vdW single point on a slab in our DFT code, with a search for lower electronic states, 2 runs (210 to 212 atoms): 194 to 202 s each on 32 vCPUs (Intel Xeon).", "RPBE single point on a slab in our DFT code, with a search for lower electronic states, 2 runs (210 to 212 atoms): 121 to 217 s each on 32 vCPUs (AMD EPYC, Intel Xeon).", "rev-vdW-DF2 single point on a slab in our DFT code, with a search for lower electronic states (210 atoms): 254 s on 16 vCPUs (Intel Xeon).", "rev-vdW-DF2 force constants of an adsorbate by finite differences in our DFT code (212 atoms): 1,003 s on 16 vCPUs (Intel Xeon)."]}